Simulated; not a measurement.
{"formula": "Fe6GaSi", "space_group": "P4/mmm", "property": "surface energy and work function", "of": {"face": "(1 0 0)", "terminations": ["Fe3Si, with Fe3Ga at 2.10 Å beneath it as cut", "Fe3Ga, with Fe3Si at 2.10 Å beneath it as cut"]}, "method": {"name": "r²SCAN on a slab", "program": "dft", "known_error": "In our r²SCAN tests on four faces of Fe and Ni, work functions were 0.25 to 1.0 eV too low, and Fe's mean surface energy matched measurement; other magnets' are untested."}, "notes": ["The slab was started in the crystal's magnetic order, and no other was tried at the face.", "The surface stress is rough: in our test on one face of a metal, it went from 0.8 to 1.9 N/m with the mesh and the thickness.", "The moments are sizes, for each element's outermost atoms, however deep those lie. Each is within a sphere whose radius is about 0.4 of its atom's shortest bond, so a change in that bond at the face changes the value by that alone.", "The cut breaks 17.9 Fe–Fe (2.46 to 2.51 Å), 17.9 Fe–Ga (2.51 to 2.97 Å) and 8.9 Fe–Si (2.46 Å) bonds per nm², for the two new faces together.", "The slab's two sides differ, so its energy and stress are their means, and any pair of numbers is in the order of the terminations.", "The slab is bare and stoichiometric. A learned potential (PET-OMat) chose its cut and starting positions, from which r²SCAN relaxed it, with its middle held. A reconstruction may have been missed, and no other thickness was tried.", "The remaining notes are on the crystal's structure and ground state.", "r²SCAN puts the magnetic metals Cr, Fe and Co too low in energy beside many of their compounds, so one that has been made can seem unstable, most of all where that element is among its competing phases.", "r²SCAN can give a metal moments that are too large, or that the real one lacks, and can choose the wrong order."], "caution": "The crystal's structure or ground state is in some doubt; see the notes after the results.", "structure": {"cell": {"a": 4.197, "c": 5.332}, "sites": [["Fe", "1a", 0, 0, 0], ["Fe", "1d", 0.5, 0.5, 0.5], ["Fe", "4i", 0, 0.5, 0.2402], ["Ga", "1b", 0, 0, 0.5], ["Si", "1c", 0.5, 0.5, 0]], "relaxed_in": "r²SCAN", "starting_structure": "a calculated one from the Open Quantum Materials Database", "slab": {"atoms": 24, "thickness_A": 12.6, "surface_cell": {"a": 4.2, "b": 5.33, "gamma": 90.0}}}, "values": {"mean_surface_energy_J_per_m2": 1.97, "work_function_eV": [4.69, 4.79], "mean_tensile_surface_stress_averaged_over_directions_N_per_m": 2.0, "outer_atoms_move_out_from_slab_middle_A": [{"Fe": {"least": -0.16, "greatest": 0.06}, "Si": -0.04}, {"Fe": -0.08, "Ga": 0.27}], "moment_within_spheres_of_topmost_atoms_μB": [{"Fe": 2.79}, {"Fe": 2.78}], "their_moment_within_spheres_in_the_crystal_μB": [{"Fe": 2.56}, {"Fe": 2.53}]}, "ground_state": {"method": "r²SCAN", "program": "dft", "energy_above_hull_meV_per_atom": 35, "magnetic_order": "ferromagnetic"}, "notes_on_the_results": {"notes": ["The remaining notes are on the crystal's structure and ground state.", "Another structure of this formula, one built by analogy with a form of Ni₆GaSi, in space group P4/mmm too but with its atoms arranged differently, lies 33 meV per atom below the crystal."]}, "run_times": {"this_property": ["The learned potential PET-OMat, first guess at the structure, which DFT may not use (8 atoms): 9 s on 4 vCPUs (AMD EPYC).", "The learned potential PET-OMat, screening and relaxations of candidate slabs, 4 runs (at most 96 atoms): from 28 s (1 face) to 2.9 min (13 faces) on 16 vCPUs (AMD EPYC), summing to 5.2 min.", "r²SCAN relaxation in a fixed cell, 5 runs (spin-polarised, cell with vacuum): from 32 s (16 atoms, 81 k-points, 4 steps) to 5.9 min (64 atoms, 30 k-points, 7 steps) on 16 vCPUs (AMD EPYC), summing to 13 min.", "r²SCAN single point, 9 runs (spin-polarised): from 16 s (8 atoms, 13×13×13 k-mesh) to 4.4 min (64 atoms, 56 k-points, cell with vacuum) on 16 vCPUs (AMD EPYC), summing to 13 min.", "Together these used 8.3 vCPU-hours.", "These runs were for 5 cuts of its faces together."]}}